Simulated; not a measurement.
{"formula": "HfZrPd", "space_group": "P4/mmm", "property": "relaxed structure and formation energy", "method": {"name": "r²SCAN", "program": "dft", "known_error": "On alloys and other crystals with few anions or none in our tests, it missed measured formation enthalpies by 0.05 eV per atom and volumes by 1.5% on average. Its competing phases and elements may have used any of our builds. Put on one zero, their energies agreed within 0.13 meV per atom in nine of ten, but about one magnetic run in fifty ended in another state."}, "notes": ["A learned potential took the relaxation's first steps, and DFT finished it. No distortion of lower symmetry was looked for, except any that an order of spins or orbitals brings, so the crystal may be unstable against one.", "The values with spin–orbit coupling rest on a further run, with no atom moved. All the others leave it out.", "The hull is built from a list of measured and predicted phases of these elements, in the same method. Most of those were relaxed by a learned potential and then loosely by DFT, which in a few left the potential's cell as it was.", "In our tests the cohesive energies of 22 transition metals missed by 0.4 eV per atom on average, and a compound carries its elements' errors in proportion.", "The states at the Fermi level are averaged over about 0.1 eV.", "A label such as Pd1 counts that element's sites, in the structure's order.", "The formation energy is relative to hcp Hf, ω-Zr (lower in r²SCAN than its usual form) and fcc Pd (ferromagnetic in r²SCAN, unlike the real metal; the moments lower that metal by about 10 meV per Pd atom)."], "structure": {"cell": {"a": 3.305, "c": 10.788}, "sites": [["Hf", "2g", 0, 0, 0.3449], ["Zr", "2h", 0.5, 0.5, 0.1596], ["Pd", "1a", 0, 0, 0], ["Pd", "1d", 0.5, 0.5, 0.5]], "relaxed_in": "r²SCAN", "before_relaxation": {"source": "a calculated one from the Open Quantum Materials Database", "space_group": "P4/mmm", "cell": {"a": 3.321, "c": 10.728}, "sites": [["Hf", "2g", 0, 0, 0.3444], ["Zr", "2h", 0.5, 0.5, 0.1598], ["Pd", "1a", 0, 0, 0], ["Pd", "1d", 0.5, 0.5, 0.5]]}}, "values": {"formation_energy_eV_per_atom": -0.503, "energy_above_hull_meV_per_atom": 0, "cohesive_energy_eV_per_atom": 5.89, "band_gap_eV": 0.0, "states_at_fermi_level_per_eV_per_atom": 0.57, "unenhanced_sommerfeld_coefficient_mJ_per_K2_per_mol_of_atoms": 1.34, "density_g_per_cm3": 10.6, "volume_Å3_per_atom": 19.63, "magnetic_order": "none", "formation_energy_with_spin_orbit_eV_per_atom": -0.505, "band_gap_with_spin_orbit_eV": 0.0, "states_at_fermi_level_with_spin_orbit_per_eV_per_atom": 0.57, "dimensions_of_bonding": 3, "is_polar": false, "nearest_neighbours_Å": {"Hf–Pd": 2.87, "Zr–Pd": 2.9}, "neighbours": {"Hf": "4 Pd at 2.87 Å, 4 Zr at 3.07 Å and 5 Hf (4 at 3.30 and 1 at 3.35 Å)", "Zr": "4 Pd at 2.90 Å, 4 Hf at 3.07 Å and 5 Zr (4 at 3.30 and 1 at 3.44 Å)", "Pd1": "8 Zr at 2.90 Å and 4 Pd at 3.30 Å", "Pd2": "8 Hf at 2.87 Å and 4 Pd at 3.30 Å"}, "lowest_mixture_of_other_formulas": [{"formula": "Hf3ZrPd2", "space_group": "P4mm", "share_of_atoms": 0.5, "formation_energy_eV_per_atom": -0.509, "structure_is_from": "OQMD"}, {"formula": "HfZr3Pd2", "space_group": "P4mm", "share_of_atoms": 0.5, "formation_energy_eV_per_atom": -0.497, "structure_is_from": "OQMD"}], "energy_above_that_mixture_meV_per_atom": 0}, "notes_on_the_results": {"notes": ["Another structure of this formula, one from Alexandria in space group I4mm, lies 2 meV per atom below the crystal, which counts as a tie, and has nearly the same volume.", "No lower state came from starting with parallel or opposed spins."]}, "run_times": {"relaxation_and_ground_state": ["The learned potential PET-MAD, first guess at the structure, which DFT may not use (6 atoms): 10 s on 4 vCPUs (Intel Xeon).", "r²SCAN single point, 11 runs: from 9 s (6 atoms, 256 k-points, light settings) to 59 s (12 atoms, 128 k-points, spin-polarised, light settings) on 4 vCPUs (Intel Xeon), summing to 4.5 min.", "r²SCAN relaxation (6 atoms, 324 k-points, 4 steps): 22 s on 4 vCPUs (Intel Xeon).", "r²SCAN single point with band energies (6 atoms, 392 k-points, bands at 198 k-points): 40 s on 4 vCPUs (Intel Xeon).", "r²SCAN single point with density of states (6 atoms, 144 k-points, 1,152-point k-mesh for the density of states): 20 s on 4 vCPUs (Intel Xeon).", "r²SCAN+SOC single point with density of states (6 atoms, 144 k-points, 1,152-point k-mesh for the density of states): 30 s on 16 vCPUs (Intel Xeon).", "Together these used 32 vCPU-minutes."]}}